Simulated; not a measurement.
{"fragment": "Al(Me-amd)I2", "formula": "AlC4H9N2I2", "abbreviations": {"Me-amd": "N,N'-dimethylacetamidinate, C4H9N2"}, "face": "η₂-CuAl(001)", "about": "Part of a network of reactions for the thermal atomic layer deposition of CuAl on itself. The slab was cut from the crystal at rev-vdW-DF2's lattice (a = 12.064, b = 4.085, c = 6.914 Å), and is 11.3 Å thick, with its lowest 70% of atoms held and Al and Cu outermost. That cell is monoclinic, with β = 124.9°. In rev-vdW-DF2 it had the lowest surface energy of 43 endings of 6 low-index faces that aren't polar, each in its smallest cell, at chemical potentials midway between those of the film's equilibria with its two neighbouring solids. In rev-vdW-DF2's tests of this slab with Cl, CO and an adatom, a finer k-mesh than the energies' moved an energy of adsorption by up to 0.02 eV (1.6%), a wider cell (where the site was the same) by 0.01 eV (1.1%), and more held layers by 0.05 eV (3.6%), where the percentages are of those energies' mean size. The film is taken to be this form of the crystal, though it may grow in another, or be amorphous.", "method": "Plane-wave PAW DFT. rev-vdW-DF2 made the structures and vibrations, from starts that learned potentials proposed, and r²SCAN+rVV10, optB88-vdW and RPBE are single points on those structures. optB88-vdW is close kin to rev-vdW-DF2, so their agreement shows little, and RPBE has no dispersion, so it binds large fragments too weakly. A star marks what is adsorbed. Each fragment is alone in its cell on a clean face, where a film that grows is crowded and rough. Energies are electronic, with no zero-point energy unless they say so. The slab is Al60Cu55, with its lowest 80 atoms held, in a cell of 1.23 nm² by 30 Å, with a dipole correction. Its k-mesh is 2×2 shifted for structures and 3×3 shifted for energies, which are extrapolated from a Gaussian smearing of 0.2 eV. Each energy had a search for lower electronic states. rev-vdW-DF2's also tested for a magnet, and the other methods have spin only where it found one. Free molecules and solids were relaxed in rev-vdW-DF2 too, in cells and meshes of their own, and each method has one cutoff for them and the slab. Atoms count as bonded within 1.22 times the sum of their covalent radii plus 0.1 Å, and hollows of different stacking aren't told apart. Wavenumbers are with the slab held still, so by the reduced mass the stretch of a bond to one of its atoms is too low, by up to about half where that atom is much the lighter.", "search": "The learned potential PET-MAD relaxed 112 starts, which were made by docking it at random sites. It then tried 96 changes to the lowest. Another learned potential relaxed 144 more starts. DFT relaxed 6 of the proposed structures. Its state came from none of those searches' starts, but from a second search or a saddle's descent.", "known_errors": ["Against 9 binding energies of H, O and small molecules on Ru, Rh and Ir, derived from measurements, the mean absolute error was 0.33 eV (29% of the mean size) in rev-vdW-DF2, 0.49 (43%) in r²SCAN+rVV10, 0.33 (29%) in optB88-vdW and 0.29 (25%) in RPBE. In rev-vdW-DF2, all of them were too strong. RPBE's error is mostly that of NH₃ and two alkanes, which it binds too weakly or not at all. In rev-vdW-DF2, 7 differences between them of over 0.2 eV (0.61 on average) were 25% off, and 100% had the right sign. So rev-vdW-DF2 missed our pass mark (0.2 eV and 25%, with differences under 50% off and 85% right in sign). Trends between faces are barely tested. No measured case had a halogen, a precursor or a large ligand, or was on Mo or a compound.", "In all 26 whole reactions that were checked against tabulated enthalpies (of metal halides, carbonyls and RuO₄), all four methods put the way from the gaseous precursor to the film too far uphill, by a mean 1.6 to 1.9 eV a molecule (47% to 57% of the mean size). Their spread doesn't show this error, and how it's shared among the steps is unknown.", "A random 75 early fragments were searched again, about three times as hard and from another seed. In rev-vdW-DF2 that found a state over 0.1 eV lower (3% of a mean formation energy) in 6 of them, by at most 0.8 eV. The larger ones among them had had about 50 to 65 starts on PET-MAD, where later ones have 112."], "first_starts_that_became_something_else_on_PET-MAD": {"Al(Me-amd)I* + I*": 28}, "adsorption_energy_eV": {"reaction": "Al(Me-amd)I2(g) → Al(Me-amd)I2*", "rev-vdW-DF2": -2.74, "r²SCAN+rVV10": -2.75, "optB88-vdW": -2.93, "RPBE": -0.66, "range": "2.27 eV, 100% of their mean size (0.19 eV without RPBE)", "signs": "agree"}, "formation_energy_eV": {"reaction": "Al(solid) + 4 CH4(g) + 2 NH3(g) + 2 HI(g) → Al(Me-amd)I2* + 7.5 H2(g)", "rev-vdW-DF2": -1.55, "r²SCAN+rVV10": -1.13, "optB88-vdW": -2.06, "RPBE": 1.56, "range": "3.62 eV, 230% of their mean size (0.93 eV without RPBE)", "signs": "differ, but only by RPBE's"}, "desorption": {"about": "Whole, by detailed balance with an ideal gas, assuming that every collision sticks with no barrier, on 15 sites a nm². It may react sooner. The adsorbate's atoms vibrate harmonically on a rigid slab, with imaginary modes and those under 50 cm⁻¹ raised to that, which understates the entropy of what is loosely bound.", "°C": [200, 300, 400], "rev-vdW-DF2_zero_point_change_on_adsorbing_eV": 0.01, "free_energy_of_adsorption_at_10_Pa_eV": {"rev-vdW-DF2": [-1.0, -0.64, -0.28], "r²SCAN+rVV10": [-1.02, -0.65, -0.3], "optB88-vdW": [-1.19, -0.83, -0.47]}, "log10_rate_constant_per_s": {"rev-vdW-DF2": [-7.1, -2.1, 1.4], "r²SCAN+rVV10": [-7.2, -2.2, 1.3], "optB88-vdW": [-9.1, -3.7, 0.0], "range": [2.0, 1.6, 1.4]}, "unbound_at_this_structure_or_too_weakly_bound_for_a_rate_in": ["RPBE"]}, "in_rev-vdW-DF2": {"bonded": "Al to 2 Al and 1 Cu; N to 1 Al (×2); C to 1 Al; I to 1 Al (×2)", "bonds_to_the_slab_Å": {"Al1–Cu(s)": [2.37], "Al1–Al(s)": [2.86, 2.86], "N6–Al(s)": [2.01], "C7–Al(s)": [2.12], "N12–Al(s)": [2.01], "I17–Al(s)": [2.81], "I18–Al(s)": [2.81]}, "own_bonds_Å": {"Al1–N6": 2.0, "C2–N6": 1.48, "N6–C7": 1.54, "C7–C8": 1.52, "Al1–N12": 2.0, "C7–N12": 1.54, "N12–C13": 1.48, "Al1–I17": 2.87, "Al1–I18": 2.87}, "bader_charge_e": -1.72, "bader_charges_e": {"Al1": 2.02, "C2": 0.3, "N6": -1.46, "C7": -0.06, "C8": 0.02, "N12": -1.47, "C13": 0.3, "I17": -0.71, "I18": -0.71}, "work_function_eV": {"clean": 4.09, "with_it": 3.99}, "d_band_centre_of_the_bonded_atoms_when_clean_eV": -3.45, "largest_move_of_a_slab_atom_Å": 0.57, "wavenumbers_cm-1": "28 40 43 72 88 92 120 130 136 157 208 217 260 263 267 319 325 360 377 384 392 407 498 541 642 717 737 997 1026 1048 1067 1068 1097 1101 1135 1169 1352 1394 1398 1420 1423 1440 1441 1459 1460 2896 2898 2902 2974 2976 2993 3004 3005 3015", "poses_and_their_eV_above_it_on_the_structures_mesh": [["Al to 2 Al and 1 Cu; N to 1 Al (×2); C to 1 Al; I to 1 Al (×2)", 0.0], ["Al to 2 Al and 1 Cu; N to 1 Al (×2); C to 1 Al; I to 1 Al (×2)", 0.06], ["Al to 2 Al and 1 Cu; N to 1 Al; I to 1 Al (×2)", 0.28], ["Al to 3 Al and 1 Cu; N to 1 Al; I to 1 Al (×2)", 0.32], ["Al to 2 Al and 1 Cu; N to 1 Al; I to 1 Al (×2)", 0.4], ["Al to 2 Al and 1 Cu; N to 1 Al (×2); C to 1 Cu; I to 1 Al (×2)", 0.5]], "structure_Å": "Al1 0.00 0.00 2.00; C2 -1.01 2.85 2.84; H3 -0.93 3.91 2.54; H4 -2.06 2.55 2.76; H5 -0.71 2.76 3.90; N6 -0.21 1.98 1.95; C7 1.31 2.22 1.94; C8 1.77 2.99 3.17; H9 1.48 2.51 4.13; H10 1.34 4.00 3.16; H11 2.86 3.11 3.16; N12 1.84 0.78 1.95; C13 2.98 0.49 2.84; H14 3.87 1.07 2.54; H15 3.23 -0.57 2.76; H16 2.76 0.71 3.90; I17 0.72 -2.63 2.91; I18 -2.65 -0.64 2.91; Cu(s) -0.25 -0.42 -0.31; Al(s) -1.09 1.89 0.14; Al(s) 2.18 -0.04 0.14; Al(s) 1.94 3.28 0.22; Al(s) 0.75 -2.61 0.10; Al(s) -2.65 -0.60 0.10"}, "run_times": ["a search for a fragment's poses with the learned potential PET-MAD (133 atoms): 1,596 s on 16 vCPUs (Intel Xeon).", "relaxations with a learned potential, and not DFT (133 atoms): 33 s on one shared H100.", "rev-vdW-DF2 relaxation of a slab, 7 runs (115 to 133 atoms): 109 to 1,009 s each on 16 vCPUs (AMD EPYC, Intel Xeon).", "rev-vdW-DF2 single point on a slab, with a search for lower electronic states, 3 runs (115 to 133 atoms): 36 to 835 s each on 16 vCPUs (AMD EPYC, Intel Xeon).", "r²SCAN+rVV10 single point on a slab, with a search for lower electronic states, 2 runs (115 to 133 atoms): 228 to 288 s each on 16 vCPUs (AMD EPYC).", "optB88-vdW single point on a slab, with a search for lower electronic states, 2 runs (115 to 133 atoms): 72 to 135 s each on 16 vCPUs (AMD EPYC, Intel Xeon).", "RPBE single point on a slab, with a search for lower electronic states, 2 runs (115 to 133 atoms): 85 to 171 s each on 16 vCPUs (AMD EPYC, Intel Xeon).", "rev-vdW-DF2 force constants of an adsorbate by finite differences in the DFT code, 3 runs (133 atoms): 1,103 to 1,822 s each on 16 vCPUs (AMD EPYC, Intel Xeon)."]}